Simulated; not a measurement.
{"formula": "C16H12N4O22Rb2U", "space_group": "P-1", "property": "band gap", "method": {"name": "HSE06, without phonons or spin–orbit coupling, but for the values that name the coupling", "program": "dft", "known_error": ""}, "notes": ["The change that spin–orbit coupling makes to the gap is from HSE06 made self-consistent with it.", "Coordinates of k are in the reciprocal axes of the conventional cell."], "values": {"band_gap_eV": 4.1, "gap_type": "indirect, but nearly direct", "valence_top_at": "zone-boundary point k = (0.5, 0, −0.5)", "conduction_bottom_at": "zone-boundary point k = (0.5, 0.5, −0.5)", "least_direct_gap_eV": 4.11, "least_direct_gap_at": "zone-boundary point k = (0.5, 0.5, −0.5)", "band_gap_with_spin_orbit_eV": 4.02, "least_direct_gap_with_spin_orbit_eV": 4.03}, "structure": {"cell": {"a": 8.191, "b": 8.743, "c": 10.411, "alpha": 109.5, "beta": 108.27, "gamma": 88.86}, "sites": [["Rb", "2i", 0.0595, 0.2681, 0.4896], ["U", "1a", 0, 0, 0], ["C", "2i", 0.1603, 0.6546, 0.8261], ["C", "2i", 0.1796, 0.9088, 0.3075], ["C", "2i", 0.1875, 0.6243, 0.9649], ["C", "2i", 0.2072, 0.754, 0.2013], ["C", "2i", 0.2509, 0.4871, 0.9971], ["C", "2i", 0.265, 0.3323, 0.8825], ["C", "2i", 0.2759, 0.6188, 0.2334], ["C", "2i", 0.3227, 0.6113, 0.3828], ["O", "2i", 0.0876, 0.7823, 0.8204], ["O", "2i", 0.1235, 0.0166, 0.2527], ["O", "2i", 0.1398, 0.265, 0.778], ["O", "2i", 0.1902, 0.1179, 0.0296], ["O", "2i", 0.217, 0.5631, 0.733], ["O", "2i", 0.211, 0.9209, 0.4354], ["O", "2i", 0.2196, 0.5474, 0.4164], ["O", "2i", 0.4186, 0.2814, 0.9102], ["O", "2i", 0.4522, 0.0302, 0.714], ["O", "2i", 0.4804, 0.6729, 0.4641], ["O", "2i", 0.4924, 0.7166, 0.7225], ["N", "2i", 0.1638, 0.7533, 0.0673], ["N", "2i", 0.2953, 0.4861, 0.1315], ["H", "2i", 0.37, 0.0006, 0.6168], ["H", "2i", 0.4134, 0.3093, 0.2053], ["H", "2i", 0.4209, 0.1744, 0.829], ["H", "2i", 0.3879, 0.6568, 0.7164], ["H", "2i", 0.471, 0.9283, 0.7336], ["H", "2i", 0.4967, 0.678, 0.5668]], "relaxed_in": "r²SCAN+U (U = 1 eV on uranium)", "starting_structure": "a measured one from the Crystallography Open Database"}, "ground_state": {"method": "r²SCAN+U", "program": "dft", "energy_above_hull_meV_per_atom": 136, "band_gap_eV": 2.73, "band_gap_with_spin_orbit_eV": 2.54, "magnetic_order": "none"}, "notes_on_the_results": {"notes": ["A uranyl group also absorbs light from about 2.5 eV (Skrodzki et al., 2018, Sci. Rep. 8, 11629), by an excitation within the group, which a band gap leaves out."]}, "run_times": {"this_property": ["HSE06 single point with band energies, 3 runs (57 atoms): from 2.9 min (8 k-points, bands at 4 k-points) to 7.3 min (18 k-points, bands at 6 k-points) on 32 vCPUs (Intel Xeon), summing to 15 min.", "r²SCAN single point, 2 runs (57 atoms): 10 s (18 k-points) and 27 s (72 k-points) on 16 vCPUs (AMD EPYC).", "r²SCAN single point with band energies, 2 runs (57 atoms, 18 k-points): 25 s (bands at 55 k-points) and 40 s (bands at 77 k-points) on 16 vCPUs.", "r²SCAN+SOC single point with band energies (57 atoms, 12 k-points, with a search for the band edges over many further k-points): 26 s on 16 vCPUs (AMD EPYC).", "HSE06+SOC single point with band energies (57 atoms, 8 k-points, bands at 1 k-point): 47 min on 8 vCPUs (Intel Xeon).", "Together these used 15 vCPU-hours.", "Of these, the runs added for a hybrid functional (methods run: HSE06) used 2.6 vCPU-hours.", "Of these, the runs added for HSE06 with spin–orbit coupling (methods run: r²SCAN, HSE06, r²SCAN+SOC, HSE06+SOC) used 12 vCPU-hours.", "A calculation may also rest on runs that weren't added for it."]}}